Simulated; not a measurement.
{"conductor": "Ru (hcp)", "boundary": "(11-23)[1-100] symmetric tilt boundary", "disorientation_deg": 87, "guest": "Ni", "series": ["The resistance that guests add to the (11-23)[1-100] symmetric tilt boundary of Ru (hcp)", "The resistance that Ni adds to conductors' grain boundaries"], "method": "Landauer transmission at zero bias between two semi-infinite perfect crystals, from plane-wave PAW DFT in our DFT code, in r²SCAN, PBEsol and LAK (the meta-GGA of Lebeda, Aschebrock and Kümmel), all on one structure. The junction's potential comes from a slab of 101 atoms, with about 15 Å or more of each crystal, k-points that span 38 Å or more, a Gaussian smearing of 0.1 eV and no search for lower electronic states. Each crystal's potential comes from a bulk run of its own. The plane waves fade out smoothly around 480 eV in r²SCAN, 360 eV in PBEsol and 570 eV in LAK. The conductance per area, G, is averaged over the electrons' energies at 300 K, with the atoms at rest, and is summed over 531 inequivalent k-points in r²SCAN, which the program refined. With G₁ and G₂ the perfect crystals' ballistic conductances, the specific resistance is 1/G − (1/G₁ + 1/G₂)/2, a formula that takes the arriving electrons' directions to be randomised. 1 fΩ m² is 10⁻¹⁵ Ω m². Those sizes and methods are of the cell with 3.63 guests per nm². The clean boundary has the same cutoffs, in its own repeat.", "structure_found_by": "The clean boundary is flat, ordered and at 0 K. 1,621 trials on interatomic potentials, ranked by the learned potential PET-MAD, proposed its forms. r²SCAN relaxed the best in a periodic bicrystal, whose boundaries are about 13 Å apart, and this is the lowest that ended soundly, or the simplest that ties with it. It was then set between two perfect crystals at r²SCAN's lattice, which were held at the offset of that bicrystal's grains, and r²SCAN relaxed the 19 Å between them again, in a slab with about 7 Å or more of each. At 1.21 guests per nm², a learned potential proposed the guest's sites, r²SCAN relaxed 6 of them, and the lowest sound one was taken. Each denser cell starts from that site in a smaller repeat, with no new search, so it needn't be the lowest form at its coverage, and whether it would form wasn't calculated. Every cell was relaxed as a bicrystal with guests at one of its two boundaries, whose grains could part and slide, and then between perfect crystals as the clean one was. The guests are an ordered array, and not a random one. The dilute guest had no moment over 0.1 μB, so no cell has spin.", "tests": "On 15 ordered grain boundaries in 11 conductors, 25 Å of each crystal in the slab changed the resistance by at most 0.5%. Relaxing a region about 10 Å thicker around each of those boundaries changed its resistance by at most 2%. As a second code, SIESTA with TBtrans repeated 200 of our smaller ordered boundaries in PBEsol, on the same structures and by the same formula. Of those, 95 had a guest, and 183 were drawn at random. It gave no result on 2 more. Our DFT code's whole resistance differed from SIESTA's by a median 1.3%, and by at most 20%. In seven null tests, in which the guest was the host's own atom in a shaken supercell, the resistance came within 1.5% of the clean boundary's, and our margin for a real change is twice that. Without the refined run, what the guests add in the main method moved by a median 0.2% of the clean boundary's resistance, and by at most 3%, in 51 cells of 19 cases. A null test at copper's coherent twin was then 3.6% off, so without that run the margin is 7% at a boundary that reflects under a tenth.", "lab_check": "We found no usable measurement of what a known amount of an impurity adds to a boundary's resistance. On elemental metals' clean boundaries this method missed its lab check, as in earlier studies, since real polycrystals resisted up to several times as much.", "the_dilute_site": {"about": "In r²SCAN, PBEsol and RPBE, on r²SCAN's structures, scaled to each method's lattice, at a fixed length and at 0 K. A negative energy favours the boundary over the guest's lowest site in the bulk. In 20 tests, twice the area moved such an energy by about 0.04 eV on average (3 to 6% of the mean size), and by 0.2 eV at most. The lab check above isn't of these energies.", "sort": "in place of Ru", "distance_from_the_boundary's_plane_A": 1.27, "segregation_energy_eV": {"r²SCAN": -0.38, "PBEsol": -0.41, "RPBE": -0.36}}, "by_coverage": [{"guests_per_nm2": 1.21, "guests'_spacing_along_their_rows_and_between_those_A": [9.2, 9.0], "doubts": ["Some of these results are doubtful; see the notes after them."], "results": {"r²SCAN": {"specific_resistance_fOhm_m2": 0.64, "conductance_per_fOhm_m2": 0.8237, "perfect_crystal's_ballistic_conductance_per_fOhm_m2": 1.74, "percent_of_channels_reflected": 52.7, "program's_estimate_of_the_k_sum's_error_in_the_conductance_percent": 0.7}, "PBEsol": {"specific_resistance_fOhm_m2": 0.639, "conductance_per_fOhm_m2": 0.8212, "perfect_crystal's_ballistic_conductance_per_fOhm_m2": 1.73, "percent_of_channels_reflected": 52.5, "program's_estimate_of_the_k_sum's_error_in_the_conductance_percent": 0.7}, "LAK": {"specific_resistance_fOhm_m2": 0.646, "conductance_per_fOhm_m2": 0.8211, "perfect_crystal's_ballistic_conductance_per_fOhm_m2": 1.75, "percent_of_channels_reflected": 53.1, "program's_estimate_of_the_k_sum's_error_in_the_conductance_percent": 0.7}}, "clean_boundary's_specific_resistance_fOhm_m2": {"r²SCAN": 0.649, "PBEsol": 0.648, "LAK": 0.657}, "added_resistance_fOhm_m2": {"r²SCAN": -0.009, "PBEsol": -0.008, "LAK": -0.011}, "added_as_percent_of_the_clean": {"r²SCAN": -1, "PBEsol": -1, "LAK": -2}, "agreement": "The change is within our margin of 3% in every method.", "in_r²SCAN": {"guest's_neighbours_within_1.25_times_its_shortest_bonds_A": {"Ru": [2.44, 2.53, 2.55, 2.55, 2.57, 2.59, 2.62, 2.64, 2.65, 3.07]}, "widening_over_the_clean_boundary_A": -0.03, "grains'_slide_from_the_start_A": 0.04, "largest_change_in_a_distance_under_3.5_A_from_the_start_A": 0.03, "guest's_Bader_charge_e": -0.01}, "notes_on_the_results": {"doubts": ["In r²SCAN and PBEsol and LAK this cell or the clean one lacks the second, refined self-consistent run, so their difference is less sure.", "In the transmission's longer slab r²SCAN leaves a force of 0.13 eV/Å on a relaxed atom."]}}, {"guests_per_nm2": 3.63, "guests'_spacing_along_their_rows_and_between_those_A": [4.7, 5.9], "doubts": ["Some of these results are doubtful; see the notes after them."], "results": {"r²SCAN": {"specific_resistance_fOhm_m2": 0.62, "conductance_per_fOhm_m2": 0.8377, "perfect_crystal's_ballistic_conductance_per_fOhm_m2": 1.74, "percent_of_channels_reflected": 51.9, "program's_estimate_of_the_k_sum's_error_in_the_conductance_percent": 0.8}, "PBEsol": {"specific_resistance_fOhm_m2": 0.621, "conductance_per_fOhm_m2": 0.8341, "perfect_crystal's_ballistic_conductance_per_fOhm_m2": 1.73, "percent_of_channels_reflected": 51.8, "program's_estimate_of_the_k_sum's_error_in_the_conductance_percent": 0.8}, "LAK": {"specific_resistance_fOhm_m2": 0.623, "conductance_per_fOhm_m2": 0.8366, "perfect_crystal's_ballistic_conductance_per_fOhm_m2": 1.75, "percent_of_channels_reflected": 52.1, "program's_estimate_of_the_k_sum's_error_in_the_conductance_percent": 0.8}}, "clean_boundary's_specific_resistance_fOhm_m2": {"r²SCAN": 0.649, "PBEsol": 0.648, "LAK": 0.657}, "added_resistance_fOhm_m2": {"r²SCAN": -0.03, "PBEsol": -0.026, "LAK": -0.034}, "added_as_percent_of_the_clean": {"r²SCAN": -5, "PBEsol": -4, "LAK": -5}, "agreement": "All 3 methods with a value have it lower the resistance, by 4% to 5%.", "in_r²SCAN": {"guest's_neighbours_within_1.25_times_its_shortest_bonds_A": {"Ru": [2.46, 2.47, 2.49, 2.52, 2.53, 2.54, 2.61, 2.64, 2.76, 2.97]}, "widening_over_the_clean_boundary_A": -0.09, "grains'_slide_from_the_start_A": 0.58, "largest_change_in_a_distance_under_3.5_A_from_the_start_A": 0.71, "guest's_Bader_charge_e": 0.01}, "notes_on_the_results": {"doubts": ["From its start at the searched site the grains slid by 0.6 Å, and neighbours' distances changed by up to 0.7 Å. So the boundary has changed its form, and the added resistance includes that.", "In r²SCAN and PBEsol and LAK this cell or the clean one lacks the second, refined self-consistent run, so their difference is less sure.", "In the transmission's longer slab r²SCAN leaves a force of 0.13 eV/Å on a relaxed atom."]}}], "the_boundary": {"about": "In r²SCAN, for the clean boundary in the periodic bicrystal. A bond joins atoms within 3.24 Å. An atom is disturbed if its neighbours lie, as a root mean square, over a tenth of the shortest bond from their places in either grain.", "lattice_constants_A": [2.704, 2.704, 4.262], "energy_J_m2": 1.886, "excess_volume_A3_per_A2": 0.29, "repeat's_area_A2": 27.6, "the_boundary's_plane_is": "no mirror or glide plane", "disturbed_atoms_per_nm2": 32.7, "net_bonds_missing_per_nm2": 7.3, "shortest_distances_A": {"bicrystal": {"Ru–Ru": 2.43}, "bulk": {"Ru–Ru": 2.64}}}, "structure_at_3.63_guests_per_nm2": {"guest's_place_among_the_atoms_between_counted_from_0": 17, "repeat_in_the_plane_A": [[4.6836, 0.0, 0.0], [-2.3418, 5.8839, 0.0]], "lower_crystal": {"fills_the_heights_below_A": 3.328, "vectors_A": [[4.6836, 0.0, 0.0], [2.3418, 5.8839, 0.0], [2.3418, 0.9321, 0.9794]], "atoms_A": [["Ru", 2.165, 1.546, 5.042], ["Ru", 3.726, 0.002, 6.511]]}, "atoms_between_A": [["Ru", -0.958, 3.091, 3.576], ["Ru", -0.178, 0.617, 4.066], ["Ru", 1.382, 4.029, 4.548], ["Ru", 2.165, 1.565, 5.031], ["Ru", -0.953, 4.962, 5.533], ["Ru", -0.176, 2.48, 6.02], ["Ru", 3.72, 0.003, 6.515], ["Ru", 2.163, 3.411, 6.992], ["Ru", 1.389, 0.935, 7.487], ["Ru", -0.182, 4.362, 8.0], ["Ru", 3.715, 1.879, 8.454], ["Ru", 2.177, 5.264, 8.948], ["Ru", 1.386, 2.803, 9.416], ["Ru", 2.187, 0.33, 9.96], ["Ru", -0.964, 3.786, 10.513], ["Ru", -0.181, 1.284, 10.868], ["Ru", 1.352, 4.601, 11.311], ["Ni", 2.299, 2.171, 11.699], ["Ru", -1.11, 5.826, 12.528], ["Ru", 0.238, 2.564, 13.039], ["Ru", 1.201, 5.029, 13.669], ["Ru", 2.669, 1.628, 14.081], ["Ru", -1.2, 4.126, 14.529], ["Ru", 0.344, 0.716, 15.014], ["Ru", 1.132, 3.19, 15.518], ["Ru", 0.325, 5.671, 16.042], ["Ru", 3.469, 2.245, 16.517], ["Ru", 2.683, 4.728, 16.996], ["Ru", 1.116, 1.314, 17.491], ["Ru", 0.342, 3.778, 17.97], ["Ru", 3.465, 0.384, 18.468], ["Ru", 2.678, 2.865, 18.957], ["Ru", -1.221, 5.34, 19.45], ["Ru", 0.34, 1.93, 19.941], ["Ru", 1.119, 4.403, 20.429], ["Ru", 2.68, 0.997, 20.917], ["Ru", -1.223, 3.473, 21.403], ["Ru", 0.339, 0.063, 21.895], ["Ru", 1.12, 2.533, 22.382]], "upper_crystal": {"fills_the_heights_above_A": 22.63, "vectors_A": [[-4.6836, 0.0, 0.0], [-2.3418, -5.8839, 0.0], [-2.3418, -0.9321, 0.9794]], "atoms_A": [["Ru", 2.68, -2.098, 17.977], ["Ru", 1.119, -0.554, 19.447]]}}, "run_times": ["r²SCAN relaxation between two leads, in our DFT code (67 atoms): 12 s on one H200.", "r²SCAN relaxation of a bicrystal and its third vector, in our DFT code (156 atoms): 220 s on 32 vCPUs (AMD EPYC).", "r²SCAN relaxation of a bicrystal and its third vector, in our DFT code (156 atoms): 14 s on one H100.", "r²SCAN relaxation between two leads, in our DFT code (201 atoms): 661 s on 32 vCPUs (AMD EPYC).", "r²SCAN transmission in our DFT code, 3 runs (101 to 303 atoms): 76 to 505 s each on one H100.", "PBEsol transmission in our DFT code, 2 runs (101 to 303 atoms): 82 to 428 s each on one H100.", "LAK transmission in our DFT code, 2 runs (101 to 303 atoms): 93 to 653 s each on one H100.", "PBEsol transmission in our DFT code (101 atoms): 894 s on 32 vCPUs (Intel Xeon).", "LAK transmission in our DFT code (101 atoms): 980 s on 32 vCPUs (AMD EPYC).", "r²SCAN relaxation of a bicrystal and its third vector, in our DFT code, 2 runs (52 atoms): 101 to 735 s each on 16 vCPUs (Intel Xeon).", "r²SCAN relaxation between two leads, in our DFT code (67 atoms): 15 s on one H100."]}